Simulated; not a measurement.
{"formula": "MgZrHg2", "space_group": "P4/mmm", "property": "plasma frequency and Fermi velocity", "method": {"name": "r²SCAN", "program": "The DFT code and BoltzTraP2 26.3.1", "known_error": "In our tests on 28 metals, its plasma frequencies missed the measured ones by 13% in the median and were mostly too high, most of all in the magnets Fe and FeSn, at 1.7 and 2.6 times the measured."}, "notes": ["BoltzTraP2 interpolated the bands from 228 irreducible k-points. The sums over the Fermi surface are at 300 K, without spin–orbit coupling. The plasma frequency is Drude's, unscreened. All electrons are taken to have one mean free path λ, which isn't calculated. Correlations that make electrons heavier are left out."], "values": {"plasma_frequency_eV": 5.48, "rms_fermi_velocity_1e5_m_per_s": 6.75, "resistivity_times_mean_free_path_1e-16_ohm_m2": 11.6, "lowest_plasma_frequency_eV": 4.88, "highest_plasma_frequency_eV": 5.75, "resistivity_times_mean_free_path_along_best_axis_1e-16_ohm_m2": 10.3, "resistivity_times_mean_free_path_along_worst_axis_1e-16_ohm_m2": 15.4}, "structure": {"cell": {"a": 3.278, "c": 7.68}, "sites": [["Mg", "1a", 0, 0, 0], ["Zr", "1b", 0, 0, 0.5], ["Hg", "2h", 0.5, 0.5, 0.2401]], "relaxed_in": "r²SCAN", "starting_structure": "a calculated one from the Alexandria database"}, "ground_state": {"method": "r²SCAN", "program": "dft", "energy_above_hull_meV_per_atom": 0, "magnetic_order": "none"}, "notes_on_the_results": {"notes": ["The plasma frequency is 5.75 eV in the ab plane and 4.88 along c, with a root mean square of 5.48. On their own k-mesh, these sums have 0.52 states per eV and atom at the Fermi level.", "The resistivity times λ is 10.3 × 10⁻¹⁶ Ω m² in the ab plane and 15.4 along c, with a harmonic mean of 11.6."]}, "run_times": {"this_property": ["r²SCAN single point with band energies, 3 runs (4 atoms, 576 k-points): from 5 s (bands at 98 k-points) to 10 s (bands at 320 k-points) on 4 vCPUs (AMD EPYC), summing to 22 s.", "BoltzTraP2, band interpolation and Boltzmann transport, 2 runs (4 atoms, 4 bands): 9 s (98 irreducible k-points) and 11 s (228 irreducible k-points) on 4 vCPUs (AMD EPYC).", "Together these used 2.8 vCPU-minutes."]}}